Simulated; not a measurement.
{"material": "amorphous Zr₀.₈Tm₀.₂O₁.₉ on GaN", "family": "amorphous insulators on GaN and silicon carbide", "design": {"channel": "GaN", "host": "Zr", "guest": "Tm", "share": 0.2, "nitrogen": 0}, "what": "one periodic stack of amorphous Zr₀.₈Tm₀.₂O₁.₉ and GaN(0001), with two interfaces", "formula": "Ga120Tm8Zr32H18N120O85", "method": "Quenched from the melt with the learned potential PET-MAD, and partly relaxed in r²SCAN (our DFT code) with the channel's inner planes held. The barriers use this stack's line-up, HSE06 edges for the channel, and dielectric-dependent PBE0 edges for the vibrating glass. The channel is two mirrored halves, whose backs are capped with hydrogen and face each other across a gap.", "check_against_measurements": {"summary": "Barriers for holes were compared with 18 photoemission values from three groups, mostly of simple oxides on GaN. A change of insulator within one group's values was 0.63 eV off, against 1.03 eV for predicting no change, but among the metal oxides alone it was hardly better than predicting no change. Barriers for electrons failed the same check (1.6 eV off, no better than no change), and oxynitrides, the interface's own dipole and the other properties are unchecked.", "properties": {"barrier for holes": {"bar": "missed, with an error in a change of 0.63 eV, where 0.5 was allowed and predicting no change gives 1.03", "least_change_taken_as_resolved": "0.65 eV"}}, "failed": {"barrier for electrons": "an error in a change of 1.63 eV, against a bar of 0.50 and 1.60 for predicting no change"}}, "known_limit": "Against 12 measured cases on GaN and SiC, ten of this method's conduction edges were within about 0.8 eV, as often high as low. MgO's was about 3 eV too low, and that of an oxide of Al and Ti 1.5 eV too high. So a change in the barrier for electrons between insulators was no better than predicting none. Where our DFT code holds a lanthanide's 4f shell in the core, it uses pslibrary's PAW files with an added f projector. That projector was set by agreement with VASP, so a repeat in VASP isn't wholly independent.", "caveats": ["The learned potential treated Tm as Lu. DFT has Tm with its 4f shell in the core, so the edges leave out any 4f levels.", "By our own rule, a cell is partly crystallised if its cations' strongest Bragg peak is over half a perfect crystal's. Glassy ones have 0.15 to 0.4 of it, and some lie between.", "The hybrid's gaps of these glasses can miss those of real films by about 2 eV either way. Silica's is 9.9 eV against a measured 8.9 (Afanas'ev and Stesmans, 2000), and MgO's barriers on GaN are 2.3 eV for holes and 0.1 for electrons, against a measured 1.2 and 2.8 (Supardan and colleagues, 2019)."], "against_photoemission": "This very pair wasn't compared. In the check's ZrO₂ on GaN, the insulator's conduction edge over the channel's valence edge is 0.32 eV below one group's measured value, and the barrier for holes is 0.75 eV above one group's measured value. This design may miss by another amount.", "quench_ps": 13.8, "partly_crystallised": false, "strongest_bragg_peak_of_the_cations": 0.417, "barriers_ev": {"electrons": 1.491, "holes": 0.958}, "r2scan_gap_at_one_k_point_ev": 2.355, "largest_force_left_ev_angstrom": 0.109, "structure_from_learned_potential": {"lattice_angstrom": [[9.567, 5.524, 0.0], [-9.567, 5.524, 0.0], [0.0, 0.0, 46.882]], "sites_fractional": [["Ga", 0.0005, 0.5012, 0.5989], ["Ga", 0.1705, 0.8379, 0.6001], ["Ga", 0.0082, 0.0021, 0.5976], ["Ga", 0.1662, 0.331, 0.5985], ["Ga", 0.3353, 0.6682, 0.5977], ["Ga", 0.3382, 0.1712, 0.5962], ["Ga", 0.5066, 0.5034, 0.6], ["Ga", 0.6679, 0.834, 0.5978], ["Ga", 0.5018, 0.003, 0.5962], ["Ga", 0.6698, 0.3363, 0.5962], ["Ga", 0.8367, 0.6699, 0.6], ["Ga", 0.8314, 0.1688, 0.5981], ["N", 0.1675, 0.6688, 0.5858], ["N", 0.3334, 0.0013, 0.5841], ["N", 0.1708, 0.1701, 0.5837], ["N", 0.3364, 0.5001, 0.5861], ["N", 0.5009, 0.833, 0.5838], ["N", 0.5042, 0.3383, 0.584], ["N", 0.6708, 0.6685, 0.585], ["N", 0.8376, 0.0029, 0.5859], ["N", 0.6685, 0.1695, 0.5835], ["N", 0.8373, 0.5048, 0.585], ["N", 0.0026, 0.8334, 0.5851], ["N", 0.0004, 0.3351, 0.5849], ["Ga", 0.1665, 0.6672, 0.5436], ["Ga", 0.3326, 0.9995, 0.5428], ["Ga", 0.1671, 0.1673, 0.5425], ["Ga", 0.3342, 0.4998, 0.5437], ["Ga", 0.5001, 0.8328, 0.5426], ["Ga", 0.5006, 0.3345, 0.5427], ["Ga", 0.6673, 0.6664, 0.5434], ["Ga", 0.834, 0.0005, 0.5434], ["Ga", 0.6671, 0.167, 0.5423], ["Ga", 0.8345, 0.5015, 0.5432], ["Ga", 0.0002, 0.8328, 0.5434], ["Ga", 0.0001, 0.3338, 0.5432], ["N", 0.0, 0.5, 0.5294], ["N", 0.1667, 0.8333, 0.5294], ["N", 0.0, 0.0, 0.5294], ["N", 0.1667, 0.3333, 0.5294], ["N", 0.3333, 0.6667, 0.5294], ["N", 0.3333, 0.1667, 0.5294], ["N", 0.5, 0.5, 0.5294], ["N", 0.6667, 0.8333, 0.5294], ["N", 0.5, 0.0, 0.5294], ["N", 0.6667, 0.3333, 0.5294], ["N", 0.8333, 0.6667, 0.5294], ["N", 0.8333, 0.1667, 0.5294], ["Ga", 0.0, 0.5, 0.4877], ["Ga", 0.1667, 0.8333, 0.4877], ["Ga", 0.0, 0.0, 0.4877], ["Ga", 0.1667, 0.3333, 0.4877], ["Ga", 0.3333, 0.6667, 0.4877], ["Ga", 0.3333, 0.1667, 0.4877], ["Ga", 0.5, 0.5, 0.4877], ["Ga", 0.6667, 0.8333, 0.4877], ["Ga", 0.5, 0.0, 0.4877], ["Ga", 0.6667, 0.3333, 0.4877], ["Ga", 0.8333, 0.6667, 0.4877], ["Ga", 0.8333, 0.1667, 0.4877], ["N", 0.1667, 0.6667, 0.474], ["N", 0.3333, 1.0, 0.474], ["N", 0.1667, 0.1667, 0.474], ["N", 0.3333, 0.5, 0.474], ["N", 0.5, 0.8333, 0.474], ["N", 0.5, 0.3333, 0.474], ["N", 0.6667, 0.6667, 0.474], ["N", 0.8333, 1.0, 0.474], ["N", 0.6667, 0.1667, 0.474], ["N", 0.8333, 0.5, 0.474], ["N", 0.0, 0.8333, 0.474], ["N", 1.0, 0.3333, 0.474], ["Ga", 0.1667, 0.6667, 0.4323], ["Ga", 0.3333, 1.0, 0.4323], ["Ga", 0.1667, 0.1667, 0.4323], ["Ga", 0.3333, 0.5, 0.4323], ["Ga", 0.5, 0.8333, 0.4323], ["Ga", 0.5, 0.3333, 0.4323], ["Ga", 0.6667, 0.6667, 0.4323], ["Ga", 0.8333, 1.0, 0.4323], ["Ga", 0.6667, 0.1667, 0.4323], ["Ga", 0.8333, 0.5, 0.4323], ["Ga", 0.0, 0.8333, 0.4323], ["Ga", 1.0, 0.3333, 0.4323], ["N", 0.0, 0.5, 0.4186], ["N", 0.1667, 0.8333, 0.4186], ["N", 0.0, 0.0, 0.4186], ["N", 0.1667, 0.3333, 0.4186], ["N", 0.3333, 0.6667, 0.4186], ["N", 0.3333, 0.1667, 0.4186], ["N", 0.5, 0.5, 0.4186], ["N", 0.6667, 0.8333, 0.4186], ["N", 0.5, 0.0, 0.4186], ["N", 0.6667, 0.3333, 0.4186], ["N", 0.8333, 0.6667, 0.4186], ["N", 0.8333, 0.1667, 0.4186], ["Ga", 0.0, 0.5, 0.3769], ["Ga", 0.1667, 0.8333, 0.3769], ["Ga", 0.0, 0.0, 0.3769], ["Ga", 0.1667, 0.3333, 0.3769], ["Ga", 0.3333, 0.6667, 0.3769], ["Ga", 0.3333, 0.1667, 0.3769], ["Ga", 0.5, 0.5, 0.3769], ["Ga", 0.6667, 0.8333, 0.3769], ["Ga", 0.5, 0.0, 0.3769], ["Ga", 0.6667, 0.3333, 0.3769], ["Ga", 0.8333, 0.6667, 0.3769], ["Ga", 0.8333, 0.1667, 0.3769], ["N", 0.1667, 0.6667, 0.3632], ["N", 0.3333, 1.0, 0.3632], ["N", 0.1667, 0.1667, 0.3632], ["N", 0.3333, 0.5, 0.3632], ["N", 0.5, 0.8333, 0.3632], ["N", 0.5, 0.3333, 0.3632], ["N", 0.6667, 0.6667, 0.3632], ["N", 0.8333, 1.0, 0.3632], ["N", 0.6667, 0.1667, 0.3632], ["N", 0.8333, 0.5, 0.3632], ["N", 0.0, 0.8333, 0.3632], ["N", 1.0, 0.3333, 0.3632], ["H", 0.3333, 1.0, 0.3415], ["H", 0.1667, 0.1667, 0.3415], ["H", 0.3333, 0.5, 0.3415], ["H", 0.5, 0.8333, 0.3415], ["H", 0.6667, 0.6667, 0.3415], ["H", 0.6667, 0.1667, 0.3415], ["H", 0.8333, 0.5, 0.3415], ["H", 0.0, 0.8333, 0.3415], ["H", 1.0, 0.3333, 0.3415], ["Ga", 0.9991, 0.4981, 0.0017], ["Ga", 0.1662, 0.8292, 0.0004], ["Ga", 0.9972, 0.9953, 0.0008], ["Ga", 0.1662, 0.334, 0.0027], ["Ga", 0.3324, 0.6661, 0.0006], ["Ga", 0.3271, 0.1669, 0.0001], ["Ga", 0.4953, 0.4974, 0.9984], ["Ga", 0.6668, 0.8344, 0.9995], ["Ga", 0.5015, 0.0002, 0.9997], ["Ga", 0.6641, 0.3317, 0.9972], ["Ga", 0.8347, 0.661, 0.9976], ["Ga", 0.8322, 0.1645, 0.0022], ["N", 0.1664, 0.6637, 0.0147], ["N", 0.3327, 0.0005, 0.0125], ["N", 0.1621, 0.1637, 0.0143], ["N", 0.3344, 0.5002, 0.0145], ["N", 0.5011, 0.8349, 0.0137], ["N", 0.4982, 0.3326, 0.0125], ["N", 0.6668, 0.6643, 0.0113], ["N", 0.8313, 0.9974, 0.0144], ["N", 0.6658, 0.1689, 0.0135], ["N", 0.8287, 0.4954, 0.013], ["N", 0.9979, 0.8268, 0.0136], ["N", 0.9984, 0.3315, 0.0149], ["Ga", 0.167, 0.6664, 0.0558], ["Ga", 0.3334, 0.0001, 0.0549], ["Ga", 0.1661, 0.1658, 0.0557], ["Ga", 0.3344, 0.5006, 0.0557], ["Ga", 0.5006, 0.8339, 0.0553], ["Ga", 0.5004, 0.3337, 0.0546], ["Ga", 0.6671, 0.6663, 0.0542], ["Ga", 0.833, 0.9993, 0.0557], ["Ga", 0.6663, 0.1676, 0.0552], ["Ga", 0.832, 0.4993, 0.0549], ["Ga", 0.9993, 0.8316, 0.0551], ["Ga", 0.9998, 0.3333, 0.0561], ["N", 0.0, 0.5, 0.069], ["N", 0.1667, 0.8333, 0.069], ["N", 0.0, 0.0, 0.069], ["N", 0.1667, 0.3333, 0.069], ["N", 0.3333, 0.6667, 0.069], ["N", 0.3333, 0.1667, 0.069], ["N", 0.5, 0.5, 0.069], ["N", 0.6667, 0.8333, 0.069], ["N", 0.5, 0.0, 0.069], ["N", 0.6667, 0.3333, 0.069], ["N", 0.8333, 0.6667, 0.069], ["N", 0.8333, 0.1667, 0.069], ["Ga", 0.0, 0.5, 0.1108], ["Ga", 0.1667, 0.8333, 0.1108], ["Ga", 0.0, 0.0, 0.1108], ["Ga", 0.1667, 0.3333, 0.1108], ["Ga", 0.3333, 0.6667, 0.1108], ["Ga", 0.3333, 0.1667, 0.1108], ["Ga", 0.5, 0.5, 0.1108], ["Ga", 0.6667, 0.8333, 0.1108], ["Ga", 0.5, 0.0, 0.1108], ["Ga", 0.6667, 0.3333, 0.1108], ["Ga", 0.8333, 0.6667, 0.1108], ["Ga", 0.8333, 0.1667, 0.1108], ["N", 0.1667, 0.6667, 0.1245], ["N", 0.3333, 1.0, 0.1245], ["N", 0.1667, 0.1667, 0.1245], ["N", 0.3333, 0.5, 0.1245], ["N", 0.5, 0.8333, 0.1245], ["N", 0.5, 0.3333, 0.1245], ["N", 0.6667, 0.6667, 0.1245], ["N", 0.8333, 1.0, 0.1245], ["N", 0.6667, 0.1667, 0.1245], ["N", 0.8333, 0.5, 0.1245], ["N", 0.0, 0.8333, 0.1245], ["N", 1.0, 0.3333, 0.1245], ["Ga", 0.1667, 0.6667, 0.1662], ["Ga", 0.3333, 1.0, 0.1662], ["Ga", 0.1667, 0.1667, 0.1662], ["Ga", 0.3333, 0.5, 0.1662], ["Ga", 0.5, 0.8333, 0.1662], ["Ga", 0.5, 0.3333, 0.1662], ["Ga", 0.6667, 0.6667, 0.1662], ["Ga", 0.8333, 1.0, 0.1662], ["Ga", 0.6667, 0.1667, 0.1662], ["Ga", 0.8333, 0.5, 0.1662], ["Ga", 0.0, 0.8333, 0.1662], ["Ga", 1.0, 0.3333, 0.1662], ["N", 0.0, 0.5, 0.1798], ["N", 0.1667, 0.8333, 0.1798], ["N", 0.0, 0.0, 0.1798], ["N", 0.1667, 0.3333, 0.1798], ["N", 0.3333, 0.6667, 0.1798], ["N", 0.3333, 0.1667, 0.1798], ["N", 0.5, 0.5, 0.1798], ["N", 0.6667, 0.8333, 0.1798], ["N", 0.5, 0.0, 0.1798], ["N", 0.6667, 0.3333, 0.1798], ["N", 0.8333, 0.6667, 0.1798], ["N", 0.8333, 0.1667, 0.1798], ["Ga", 0.0, 0.5, 0.2216], ["Ga", 0.1667, 0.8333, 0.2216], ["Ga", 0.0, 0.0, 0.2216], ["Ga", 0.1667, 0.3333, 0.2216], ["Ga", 0.3333, 0.6667, 0.2216], ["Ga", 0.3333, 0.1667, 0.2216], ["Ga", 0.5, 0.5, 0.2216], ["Ga", 0.6667, 0.8333, 0.2216], ["Ga", 0.5, 0.0, 0.2216], ["Ga", 0.6667, 0.3333, 0.2216], ["Ga", 0.8333, 0.6667, 0.2216], ["Ga", 0.8333, 0.1667, 0.2216], ["N", 0.1667, 0.6667, 0.2352], ["N", 0.3333, 1.0, 0.2352], ["N", 0.1667, 0.1667, 0.2352], ["N", 0.3333, 0.5, 0.2352], ["N", 0.5, 0.8333, 0.2352], ["N", 0.5, 0.3333, 0.2352], ["N", 0.6667, 0.6667, 0.2352], ["N", 0.8333, 1.0, 0.2352], ["N", 0.6667, 0.1667, 0.2352], ["N", 0.8333, 0.5, 0.2352], ["N", 0.0, 0.8333, 0.2352], ["N", 1.0, 0.3333, 0.2352], ["H", 0.3333, 1.0, 0.257], ["H", 0.1667, 0.1667, 0.257], ["H", 0.3333, 0.5, 0.257], ["H", 0.5, 0.8333, 0.257], ["H", 0.6667, 0.6667, 0.257], ["H", 0.6667, 0.1667, 0.257], ["H", 0.8333, 0.5, 0.257], ["H", 0.0, 0.8333, 0.257], ["H", 1.0, 0.3333, 0.257], ["O", 0.0855, 0.0441, 0.8677], ["Zr", 0.9983, 0.3264, 0.9388], ["Zr", 0.7023, 0.6941, 0.6667], ["O", 0.9215, 0.2459, 0.7877], ["Tm", 0.8561, 0.5705, 0.8445], ["O", 0.8353, 0.7032, 0.8117], ["O", 0.5375, 0.5027, 0.6391], ["O", 0.8219, 0.9644, 0.8497], ["O", 0.3926, 0.1627, 0.795], ["O", 0.0511, 0.0273, 0.6362], ["O", 0.7447, 0.8904, 0.7923], ["O", 0.4265, 0.4599, 0.8008], ["O", 0.4757, 0.4927, 0.958], ["Zr", 0.6024, 0.8984, 0.7651], ["Tm", 0.9582, 0.1216, 0.6612], ["O", 0.696, 0.5387, 0.7588], ["Zr", 0.1844, 0.4926, 0.6617], ["O", 0.0293, 0.5388, 0.8526], ["Zr", 0.0353, 0.1731, 0.7667], ["Zr", 0.4533, 0.1413, 0.9375], ["O", 0.3331, 0.9824, 0.7411], ["Zr", 0.1959, 0.5604, 0.8809], ["O", 0.8366, 0.6376, 0.9564], ["O", 0.5271, 0.0295, 0.9603], ["O", 0.832, 0.9096, 0.6795], ["O", 0.1959, 0.546, 0.8002], ["O", 0.5698, 0.9977, 0.855], ["Zr", 0.691, 0.0315, 0.9322], ["O", 0.1485, 0.6099, 0.6898], ["O", 0.3046, 0.479, 0.6923], ["Tm", 0.9599, 0.9153, 0.8305], ["Tm", 0.2549, 0.2889, 0.7135], ["Zr", 0.4944, 0.8455, 0.6581], ["O", 0.8394, 0.2078, 0.9092], ["O", 0.8451, 0.6799, 0.64], ["O", 0.3346, 0.5197, 0.9101], ["O", 0.9884, 0.3195, 0.6835], ["O", 0.4313, 0.4476, 0.7381], ["O", 0.6714, 0.8418, 0.9591], ["Zr", 0.3785, 0.5804, 0.8248], ["Zr", 0.9523, 0.9054, 0.7118], ["Zr", 0.4651, 0.6292, 0.722], ["O", 0.1071, 0.6277, 0.7491], ["O", 0.2029, 0.435, 0.8485], ["O", 0.112, 0.2585, 0.9121], ["Zr", 0.7207, 0.4586, 0.721], ["Zr", 0.4121, 0.9035, 0.8865], ["Tm", 0.2029, 0.994, 0.7723], ["O", 0.8335, 0.6937, 0.7006], ["O", 0.526, 0.8478, 0.9125], ["O", 0.5074, 0.9942, 0.6344], ["O", 0.4091, 0.7483, 0.745], ["O", 0.3718, 0.1844, 0.6908], ["O", 0.8421, 0.4156, 0.8088], ["O", 0.3572, 0.7182, 0.8603], ["O", 0.837, 0.1657, 0.9626], ["Zr", 0.8234, 0.3297, 0.6633], ["Zr", 0.2035, 0.0325, 0.6625], ["O", 0.9751, 0.962, 0.9629], ["O", 0.989, 0.7945, 0.9135], ["Zr", 0.0515, 0.6648, 0.9346], ["O", 0.2417, 0.2014, 0.7553], ["O", 0.5713, 0.6909, 0.8407], ["O", 0.2024, 0.7442, 0.8993], ["O", 0.9748, 0.8363, 0.7532], ["Zr", 0.036, 0.4678, 0.723], ["O", 0.0628, 0.0528, 0.7963], ["Zr", 0.0126, 0.3962, 0.8242], ["Zr", 0.7471, 0.2594, 0.7779], ["Zr", 0.1386, 0.9116, 0.8828], ["Zr", 0.2602, 0.7194, 0.7767], ["O", 0.5912, 0.2479, 0.8401], ["O", 0.1069, 0.8804, 0.6928], ["O", 0.6485, 0.8177, 0.6369], ["O", 0.5964, 0.4887, 0.6912], ["O", 0.1412, 0.3207, 0.6376], ["O", 0.5765, 0.1051, 0.9065], ["Zr", 0.7908, 0.7362, 0.7727], ["Zr", 0.4494, 0.3425, 0.7724], ["O", 0.1708, 0.8536, 0.6397], ["O", 0.8216, 0.176, 0.6381], ["O", 0.6792, 0.3404, 0.636], ["O", 0.1649, 0.7988, 0.9621], ["O", 0.2605, 0.8727, 0.7979], ["O", 0.3585, 0.1851, 0.6356], ["Zr", 0.8479, 0.8311, 0.9354], ["O", 0.9925, 0.4875, 0.9624], ["O", 0.0462, 0.4891, 0.912], ["O", 0.4826, 0.9462, 0.6917], ["O", 0.8852, 0.4914, 0.6941], ["O", 0.3282, 0.6671, 0.6384], ["O", 0.6137, 0.0581, 0.7982], ["O", 0.8214, 0.968, 0.9119], ["O", 0.9236, 0.0432, 0.7382], ["Zr", 0.5215, 0.3291, 0.6616], ["O", 0.1661, 0.3435, 0.9632], ["O", 0.8955, 0.246, 0.8523], ["O", 0.1003, 0.108, 0.6906], ["O", 0.4673, 0.3187, 0.9145], ["O", 0.115, 0.3473, 0.7386], ["O", 0.5469, 0.7222, 0.6859], ["Tm", 0.0147, 0.6873, 0.6698], ["O", 0.3146, 0.9684, 0.8562], ["Zr", 0.487, 0.6738, 0.9352], ["Zr", 0.6386, 0.8863, 0.8316], ["Tm", 0.9521, 0.1262, 0.8811], ["O", 0.3106, 0.0017, 0.9114], ["O", 0.9946, 0.4972, 0.6397], ["Zr", 0.4573, 0.0691, 0.8243], ["O", 0.5771, 0.2796, 0.7481], ["O", 0.7576, 0.4583, 0.8894], ["O", 0.0059, 0.7764, 0.8543], ["O", 0.652, 0.7618, 0.7433], ["O", 0.6611, 0.6543, 0.9178], ["O", 0.6488, 0.0746, 0.7437], ["O", 0.3175, 0.1824, 0.9601], ["Tm", 0.7185, 0.246, 0.8742], ["Zr", 0.299, 0.3357, 0.9327], ["O", 0.6465, 0.2725, 0.6902], ["Zr", 0.6645, 0.4783, 0.9255], ["Zr", 0.4976, 0.0899, 0.719], ["O", 0.8439, 0.3763, 0.7428], ["O", 0.4607, 0.7735, 0.7993], ["O", 0.3566, 0.6747, 0.9624], ["O", 0.6396, 0.3289, 0.9568]]}, "structure_after_r2scan": {"lattice_angstrom": [[9.567, 5.524, 0.0], [-9.567, 5.524, 0.0], [0.0, 0.0, 46.882]], "sites_fractional": [["Ga", 0.0001, 0.5009, 0.5991], ["Ga", 0.1703, 0.8377, 0.6002], ["Ga", 0.0081, 0.002, 0.5977], ["Ga", 0.1657, 0.3307, 0.5987], ["Ga", 0.3353, 0.6679, 0.598], ["Ga", 0.338, 0.1708, 0.5962], ["Ga", 0.5062, 0.5029, 0.6001], ["Ga", 0.6681, 0.8336, 0.5979], ["Ga", 0.5011, 0.0022, 0.5966], ["Ga", 0.6695, 0.3359, 0.5963], ["Ga", 0.8367, 0.6695, 0.6], ["Ga", 0.8312, 0.1684, 0.5982], ["N", 0.1677, 0.6686, 0.586], ["N", 0.3334, 0.0011, 0.5842], ["N", 0.1708, 0.1701, 0.5838], ["N", 0.336, 0.4997, 0.5862], ["N", 0.501, 0.8327, 0.584], ["N", 0.5043, 0.338, 0.584], ["N", 0.6707, 0.6681, 0.585], ["N", 0.8377, 0.0028, 0.5859], ["N", 0.668, 0.1688, 0.5837], ["N", 0.8371, 0.5043, 0.585], ["N", 0.0026, 0.8335, 0.5851], ["N", 0.0001, 0.3349, 0.5849], ["Ga", 0.1666, 0.6673, 0.5437], ["Ga", 0.3327, 0.9995, 0.5429], ["Ga", 0.1671, 0.1674, 0.5427], ["Ga", 0.3341, 0.4997, 0.5438], ["Ga", 0.5001, 0.8329, 0.5428], ["Ga", 0.5006, 0.3345, 0.5428], ["Ga", 0.6674, 0.6664, 0.5435], ["Ga", 0.834, 0.0004, 0.5435], ["Ga", 0.6669, 0.1669, 0.5425], ["Ga", 0.8344, 0.5015, 0.5433], ["Ga", 0.0002, 0.8328, 0.5435], ["Ga", 0.0001, 0.3338, 0.5433], ["N", 0.0, 0.5, 0.5294], ["N", 0.1667, 0.8333, 0.5294], ["N", 0.0, 0.0, 0.5294], ["N", 0.1667, 0.3333, 0.5294], ["N", 0.3333, 0.6667, 0.5294], ["N", 0.3333, 0.1667, 0.5294], ["N", 0.5, 0.5, 0.5294], ["N", 0.6667, 0.8333, 0.5294], ["N", 0.5, 0.0, 0.5294], ["N", 0.6667, 0.3333, 0.5294], ["N", 0.8333, 0.6667, 0.5294], ["N", 0.8333, 0.1667, 0.5294], ["Ga", 0.0, 0.5, 0.4877], ["Ga", 0.1667, 0.8333, 0.4877], ["Ga", 0.0, 0.0, 0.4877], ["Ga", 0.1667, 0.3333, 0.4877], ["Ga", 0.3333, 0.6667, 0.4877], ["Ga", 0.3333, 0.1667, 0.4877], ["Ga", 0.5, 0.5, 0.4877], ["Ga", 0.6667, 0.8333, 0.4877], ["Ga", 0.5, 0.0, 0.4877], ["Ga", 0.6667, 0.3333, 0.4877], ["Ga", 0.8333, 0.6667, 0.4877], ["Ga", 0.8333, 0.1667, 0.4877], ["N", 0.1667, 0.6667, 0.474], ["N", 0.3333, 1.0, 0.474], ["N", 0.1667, 0.1667, 0.474], ["N", 0.3333, 0.5, 0.474], ["N", 0.5, 0.8333, 0.474], ["N", 0.5, 0.3333, 0.474], ["N", 0.6667, 0.6667, 0.474], ["N", 0.8333, 1.0, 0.474], ["N", 0.6667, 0.1667, 0.474], ["N", 0.8333, 0.5, 0.474], ["N", 0.0, 0.8333, 0.474], ["N", 1.0, 0.3333, 0.474], ["Ga", 0.1667, 0.6667, 0.4323], ["Ga", 0.3333, 1.0, 0.4323], ["Ga", 0.1667, 0.1667, 0.4323], ["Ga", 0.3333, 0.5, 0.4323], ["Ga", 0.5, 0.8333, 0.4323], ["Ga", 0.5, 0.3333, 0.4323], ["Ga", 0.6667, 0.6667, 0.4323], ["Ga", 0.8333, 1.0, 0.4323], ["Ga", 0.6667, 0.1667, 0.4323], ["Ga", 0.8333, 0.5, 0.4323], ["Ga", 0.0, 0.8333, 0.4323], ["Ga", 1.0, 0.3333, 0.4323], ["N", 0.0, 0.5, 0.4186], ["N", 0.1667, 0.8333, 0.4186], ["N", 0.0, 0.0, 0.4186], ["N", 0.1667, 0.3333, 0.4186], ["N", 0.3333, 0.6667, 0.4186], ["N", 0.3333, 0.1667, 0.4186], ["N", 0.5, 0.5, 0.4186], ["N", 0.6667, 0.8333, 0.4186], ["N", 0.5, 0.0, 0.4186], ["N", 0.6667, 0.3333, 0.4186], ["N", 0.8333, 0.6667, 0.4186], ["N", 0.8333, 0.1667, 0.4186], ["Ga", 0.0, 0.5, 0.3769], ["Ga", 0.1667, 0.8333, 0.3769], ["Ga", 0.0, 0.0, 0.3769], ["Ga", 0.1667, 0.3333, 0.3769], ["Ga", 0.3333, 0.6667, 0.3769], ["Ga", 0.3333, 0.1667, 0.3769], ["Ga", 0.5, 0.5, 0.3769], ["Ga", 0.6667, 0.8333, 0.3769], ["Ga", 0.5, 0.0, 0.3769], ["Ga", 0.6667, 0.3333, 0.3769], ["Ga", 0.8333, 0.6667, 0.3769], ["Ga", 0.8333, 0.1667, 0.3769], ["N", 0.1667, 0.6667, 0.3632], ["N", 0.3333, 1.0, 0.3632], ["N", 0.1667, 0.1667, 0.3632], ["N", 0.3333, 0.5, 0.3632], ["N", 0.5, 0.8333, 0.3632], ["N", 0.5, 0.3333, 0.3632], ["N", 0.6667, 0.6667, 0.3632], ["N", 0.8333, 1.0, 0.3632], ["N", 0.6667, 0.1667, 0.3632], ["N", 0.8333, 0.5, 0.3632], ["N", 0.0, 0.8333, 0.3632], ["N", 1.0, 0.3333, 0.3632], ["H", 0.3333, 1.0, 0.3415], ["H", 0.1667, 0.1667, 0.3415], ["H", 0.3333, 0.5, 0.3415], ["H", 0.5, 0.8333, 0.3415], ["H", 0.6667, 0.6667, 0.3415], ["H", 0.6667, 0.1667, 0.3415], ["H", 0.8333, 0.5, 0.3415], ["H", 0.0, 0.8333, 0.3415], ["H", 1.0, 0.3333, 0.3415], ["Ga", 0.9979, 0.498, 0.0017], ["Ga", 0.165, 0.8285, 0.0004], ["Ga", 0.9959, 0.9947, 0.0008], ["Ga", 0.165, 0.3338, 0.0027], ["Ga", 0.3318, 0.6659, 0.0006], ["Ga", 0.3259, 0.1665, 0.0002], ["Ga", 0.4942, 0.4969, 0.9984], ["Ga", 0.6655, 0.8342, 0.9996], ["Ga", 0.5004, 0.0002, 0.9999], ["Ga", 0.6625, 0.3313, 0.9973], ["Ga", 0.8333, 0.6606, 0.9977], ["Ga", 0.8309, 0.1643, 0.0023], ["N", 0.1657, 0.6634, 0.0147], ["N", 0.3315, 0.0002, 0.0126], ["N", 0.1609, 0.1634, 0.0143], ["N", 0.3335, 0.4996, 0.0145], ["N", 0.5002, 0.8349, 0.0138], ["N", 0.497, 0.3323, 0.0127], ["N", 0.6658, 0.6642, 0.0114], ["N", 0.8303, 0.9972, 0.0145], ["N", 0.6649, 0.1689, 0.0136], ["N", 0.8277, 0.4952, 0.0131], ["N", 0.9969, 0.8264, 0.0136], ["N", 0.9974, 0.3315, 0.015], ["Ga", 0.1669, 0.6663, 0.0557], ["Ga", 0.3332, 0.0, 0.0549], ["Ga", 0.1659, 0.1659, 0.0557], ["Ga", 0.3343, 0.5005, 0.0556], ["Ga", 0.5004, 0.8339, 0.0552], ["Ga", 0.5002, 0.3337, 0.0546], ["Ga", 0.6669, 0.6662, 0.0542], ["Ga", 0.8328, 0.9993, 0.0557], ["Ga", 0.6661, 0.1677, 0.0551], ["Ga", 0.8317, 0.4993, 0.0549], ["Ga", 0.9992, 0.8316, 0.0551], ["Ga", 0.9997, 0.3333, 0.0561], ["N", 0.0, 0.5, 0.069], ["N", 0.1667, 0.8333, 0.069], ["N", 0.0, 0.0, 0.069], ["N", 0.1667, 0.3333, 0.069], ["N", 0.3333, 0.6667, 0.069], ["N", 0.3333, 0.1667, 0.069], ["N", 0.5, 0.5, 0.069], ["N", 0.6667, 0.8333, 0.069], ["N", 0.5, 0.0, 0.069], ["N", 0.6667, 0.3333, 0.069], ["N", 0.8333, 0.6667, 0.069], ["N", 0.8333, 0.1667, 0.069], ["Ga", 0.0, 0.5, 0.1108], ["Ga", 0.1667, 0.8333, 0.1108], ["Ga", 0.0, 0.0, 0.1108], ["Ga", 0.1667, 0.3333, 0.1108], ["Ga", 0.3333, 0.6667, 0.1108], ["Ga", 0.3333, 0.1667, 0.1108], ["Ga", 0.5, 0.5, 0.1108], ["Ga", 0.6667, 0.8333, 0.1108], ["Ga", 0.5, 0.0, 0.1108], ["Ga", 0.6667, 0.3333, 0.1108], ["Ga", 0.8333, 0.6667, 0.1108], ["Ga", 0.8333, 0.1667, 0.1108], ["N", 0.1667, 0.6667, 0.1245], ["N", 0.3333, 1.0, 0.1245], ["N", 0.1667, 0.1667, 0.1245], ["N", 0.3333, 0.5, 0.1245], ["N", 0.5, 0.8333, 0.1245], ["N", 0.5, 0.3333, 0.1245], ["N", 0.6667, 0.6667, 0.1245], ["N", 0.8333, 1.0, 0.1245], ["N", 0.6667, 0.1667, 0.1245], ["N", 0.8333, 0.5, 0.1245], ["N", 0.0, 0.8333, 0.1245], ["N", 1.0, 0.3333, 0.1245], ["Ga", 0.1667, 0.6667, 0.1662], ["Ga", 0.3333, 1.0, 0.1662], ["Ga", 0.1667, 0.1667, 0.1662], ["Ga", 0.3333, 0.5, 0.1662], ["Ga", 0.5, 0.8333, 0.1662], ["Ga", 0.5, 0.3333, 0.1662], ["Ga", 0.6667, 0.6667, 0.1662], ["Ga", 0.8333, 1.0, 0.1662], ["Ga", 0.6667, 0.1667, 0.1662], ["Ga", 0.8333, 0.5, 0.1662], ["Ga", 0.0, 0.8333, 0.1662], ["Ga", 1.0, 0.3333, 0.1662], ["N", 0.0, 0.5, 0.1798], ["N", 0.1667, 0.8333, 0.1798], ["N", 0.0, 0.0, 0.1798], ["N", 0.1667, 0.3333, 0.1798], ["N", 0.3333, 0.6667, 0.1798], ["N", 0.3333, 0.1667, 0.1798], ["N", 0.5, 0.5, 0.1798], ["N", 0.6667, 0.8333, 0.1798], ["N", 0.5, 0.0, 0.1798], ["N", 0.6667, 0.3333, 0.1798], ["N", 0.8333, 0.6667, 0.1798], ["N", 0.8333, 0.1667, 0.1798], ["Ga", 0.0, 0.5, 0.2216], ["Ga", 0.1667, 0.8333, 0.2216], ["Ga", 0.0, 0.0, 0.2216], ["Ga", 0.1667, 0.3333, 0.2216], ["Ga", 0.3333, 0.6667, 0.2216], ["Ga", 0.3333, 0.1667, 0.2216], ["Ga", 0.5, 0.5, 0.2216], ["Ga", 0.6667, 0.8333, 0.2216], ["Ga", 0.5, 0.0, 0.2216], ["Ga", 0.6667, 0.3333, 0.2216], ["Ga", 0.8333, 0.6667, 0.2216], ["Ga", 0.8333, 0.1667, 0.2216], ["N", 0.1667, 0.6667, 0.2352], ["N", 0.3333, 1.0, 0.2352], ["N", 0.1667, 0.1667, 0.2352], ["N", 0.3333, 0.5, 0.2352], ["N", 0.5, 0.8333, 0.2352], ["N", 0.5, 0.3333, 0.2352], ["N", 0.6667, 0.6667, 0.2352], ["N", 0.8333, 1.0, 0.2352], ["N", 0.6667, 0.1667, 0.2352], ["N", 0.8333, 0.5, 0.2352], ["N", 0.0, 0.8333, 0.2352], ["N", 1.0, 0.3333, 0.2352], ["H", 0.3333, 1.0, 0.257], ["H", 0.1667, 0.1667, 0.257], ["H", 0.3333, 0.5, 0.257], ["H", 0.5, 0.8333, 0.257], ["H", 0.6667, 0.6667, 0.257], ["H", 0.6667, 0.1667, 0.257], ["H", 0.8333, 0.5, 0.257], ["H", 0.0, 0.8333, 0.257], ["H", 1.0, 0.3333, 0.257], ["O", 0.0806, 0.0399, 0.867], ["Zr", 0.9941, 0.3247, 0.9389], ["Zr", 0.7012, 0.6908, 0.6668], ["O", 0.9204, 0.2403, 0.7883], ["Tm", 0.8485, 0.5631, 0.8442], ["O", 0.8318, 0.6949, 0.8112], ["O", 0.5354, 0.501, 0.6391], ["O", 0.8129, 0.959, 0.8508], ["O", 0.3938, 0.158, 0.7944], ["O", 0.0479, 0.0258, 0.6363], ["O", 0.7432, 0.8816, 0.7938], ["O", 0.427, 0.4512, 0.8023], ["O", 0.4742, 0.4911, 0.9582], ["Zr", 0.6039, 0.8944, 0.7662], ["Tm", 0.9539, 0.118, 0.6618], ["O", 0.694, 0.5343, 0.7587], ["Zr", 0.184, 0.4922, 0.6618], ["O", 0.0246, 0.5348, 0.8525], ["Zr", 0.0345, 0.168, 0.7672], ["Zr", 0.448, 0.1377, 0.9373], ["O", 0.3306, 0.9866, 0.739], ["Zr", 0.1906, 0.5574, 0.881], ["O", 0.833, 0.6367, 0.9567], ["O", 0.523, 0.0278, 0.9606], ["O", 0.8286, 0.9068, 0.6803], ["O", 0.1962, 0.5371, 0.8012], ["O", 0.5655, 0.9955, 0.8557], ["Zr", 0.6871, 0.0284, 0.9326], ["O", 0.1457, 0.6074, 0.6897], ["O", 0.2999, 0.478, 0.6931], ["Tm", 0.9481, 0.9082, 0.8303], ["Tm", 0.2548, 0.2867, 0.7139], ["Zr", 0.4978, 0.8445, 0.6583], ["O", 0.8354, 0.2048, 0.9095], ["O", 0.8435, 0.6776, 0.6398], ["O", 0.3299, 0.5169, 0.9106], ["O", 0.9851, 0.3165, 0.6835], ["O", 0.4297, 0.448, 0.7389], ["O", 0.6676, 0.8403, 0.9594], ["Zr", 0.3766, 0.5691, 0.8262], ["Zr", 0.9513, 0.9023, 0.7119], ["Zr", 0.4642, 0.6278, 0.7223], ["O", 0.1098, 0.6176, 0.7499], ["O", 0.1979, 0.4283, 0.8496], ["O", 0.1077, 0.2554, 0.9126], ["Zr", 0.7189, 0.4537, 0.7212], ["Zr", 0.4072, 0.9003, 0.8868], ["Tm", 0.2028, 0.9894, 0.772], ["O", 0.8344, 0.6915, 0.6999], ["O", 0.5215, 0.8458, 0.9129], ["O", 0.5021, 0.9897, 0.6347], ["O", 0.4119, 0.7483, 0.7458], ["O", 0.3699, 0.1845, 0.6904], ["O", 0.8387, 0.4084, 0.8088], ["O", 0.355, 0.7145, 0.8609], ["O", 0.8336, 0.1641, 0.9629], ["Zr", 0.822, 0.329, 0.6632], ["Zr", 0.2018, 0.0316, 0.6626], ["O", 0.971, 0.9599, 0.9631], ["O", 0.9876, 0.7949, 0.9137], ["Zr", 0.0478, 0.6632, 0.9346], ["O", 0.2415, 0.1999, 0.756], ["O", 0.5673, 0.6832, 0.8426], ["O", 0.1977, 0.7412, 0.8993], ["O", 0.9756, 0.8298, 0.7529], ["Zr", 0.0342, 0.461, 0.7229], ["O", 0.0607, 0.0451, 0.7962], ["Zr", 0.0096, 0.3909, 0.8244], ["Zr", 0.7467, 0.2529, 0.7779], ["Zr", 0.1341, 0.9079, 0.8821], ["Zr", 0.2617, 0.7104, 0.7777], ["O", 0.588, 0.2454, 0.8403], ["O", 0.106, 0.8794, 0.6925], ["O", 0.6516, 0.819, 0.637], ["O", 0.5955, 0.486, 0.6913], ["O", 0.1402, 0.32, 0.6378], ["O", 0.5717, 0.1022, 0.907], ["Zr", 0.7909, 0.732, 0.7724], ["Zr", 0.4492, 0.3389, 0.7726], ["O", 0.1692, 0.853, 0.6396], ["O", 0.8201, 0.175, 0.6379], ["O", 0.6784, 0.34, 0.636], ["O", 0.16, 0.7969, 0.9621], ["O", 0.2653, 0.8692, 0.7971], ["O", 0.3566, 0.1838, 0.6355], ["Zr", 0.8451, 0.8286, 0.9354], ["O", 0.9901, 0.4865, 0.9627], ["O", 0.0419, 0.4866, 0.9121], ["O", 0.4951, 0.946, 0.6924], ["O", 0.8832, 0.4878, 0.6941], ["O", 0.3291, 0.6648, 0.6386], ["O", 0.613, 0.0512, 0.7991], ["O", 0.8174, 0.9655, 0.9124], ["O", 0.9203, 0.0341, 0.7395], ["Zr", 0.5195, 0.3277, 0.6615], ["O", 0.1618, 0.3413, 0.9635], ["O", 0.8926, 0.2428, 0.8526], ["O", 0.0976, 0.1056, 0.6909], ["O", 0.462, 0.3155, 0.9149], ["O", 0.1093, 0.3381, 0.7385], ["O", 0.5448, 0.7162, 0.6857], ["Tm", 0.0129, 0.6855, 0.67], ["O", 0.3103, 0.9645, 0.8559], ["Zr", 0.4837, 0.6717, 0.9351], ["Zr", 0.6294, 0.8776, 0.8329], ["Tm", 0.9486, 0.1223, 0.8813], ["O", 0.3053, 0.9981, 0.9113], ["O", 0.9942, 0.4969, 0.6397], ["Zr", 0.4561, 0.0659, 0.8244], ["O", 0.5763, 0.2763, 0.7476], ["O", 0.7517, 0.4529, 0.8902], ["O", 0.9962, 0.7702, 0.8547], ["O", 0.6518, 0.7584, 0.7437], ["O", 0.6578, 0.6529, 0.9182], ["O", 0.6489, 0.0721, 0.745], ["O", 0.314, 0.1795, 0.9605], ["Tm", 0.7146, 0.2413, 0.8746], ["Zr", 0.2942, 0.3331, 0.933], ["O", 0.6443, 0.269, 0.6899], ["Zr", 0.6584, 0.4752, 0.9259], ["Zr", 0.5013, 0.0891, 0.719], ["O", 0.8434, 0.3735, 0.7431], ["O", 0.4605, 0.7638, 0.8001], ["O", 0.3537, 0.6718, 0.9625], ["O", 0.6358, 0.3276, 0.9572]]}, "definitions": "The barrier for holes is the channel's valence edge less the insulator's, and that for electrons is the insulator's conduction edge less the channel's. By our own rule, the glass's valence edge passes over one filled level for every 20 anions, which in oxides usually puts it 0.2 to 0.7 eV under the highest, and with nitrogen can put it further. Its conduction edge passes over up to as many empty levels that are spread over fewer than ten atoms.", "run_times": ["r²SCAN and HSE06 on the channel's crystal in our DFT code (4 atoms): 11 s on 16 vCPUs (Intel Xeon).", "melt, quench and vibrations of the glass with PET-MAD, 6 runs (87 atoms): 1,314 to 1,833 s each on 4 vCPUs (AMD EPYC).", "r²SCAN relaxation of the glass in our DFT code, 6 runs (87 atoms): 133 to 498 s each on 16 vCPUs (AMD EPYC, Intel Xeon).", "levels of the glass in our DFT code, once with HSE06 and twice with dielectric-dependent PBE0, 6 runs (87 atoms): 138 to 390 s each on 16 vCPUs (AMD EPYC, Intel Xeon).", "melt and quench of the insulator on the channel with PET-MAD, 10 runs (293 atoms): 1,322 to 3,260 s each on 16 vCPUs (AMD EPYC).", "r²SCAN relaxation of the stack in our DFT code, 10 runs (383 atoms): 284 to 742 s each on 16 vCPUs (AMD EPYC, Intel Xeon)."]}